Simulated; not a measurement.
{"formula": "TlPbLaBr6", "space_group": "P-31c", "property": "orbital make-up of the electronic states", "method": {"name": "r²SCAN+rVV10, with Löwdin's projections of the states", "program": "our DFT code", "known_error": "In our tests on 61 crystals, our DFT code and VASP agreed within 0.05 eV on a centre and 1 point on a share nine times in ten, but another choice of orbitals often changes a share by 10 to 60% of itself, and typically moves a centre by 0.1 eV, or by 0.3 for an early metal's d and 0.7 for a metal's p."}, "notes": ["Our DFT code projects the states on free atoms' orbitals, made orthogonal by Löwdin's method, and our own script averages over energy, so counts and shares are approximate.", "A shell's centre is the mean energy of the middle 80% of its filled states, over all its element's atoms, and its marks are the means around their 10% and 90% points. Its count includes its share of the bonds, so a formally empty shell has one too.", "Energies are from the valence-band top, and states are counted down to −12 eV, or −17 for Tl 6s, Tl 6p, Pb 6s, Pb 6p, La 5d and Br 4p. A shell may have gaps between its marks, so its centre is a mean and needn't be a level. Weight in a distant band can pull a mark far out, and the centre too.", "The shares of the highest filled and the lowest empty state are means over any states that are degenerate with them. Those within 0.3 eV can differ, since a flatter band nearby can outweigh that state.", "The rest of the states lies in shells that aren't named, such as most elements' outer s, or in no orbital, as between the atoms. Most metals' empty p shells aren't projected on, so their neighbours' counts and shares take in part of that weight.", "The d shell of La is wide enough to take in part of the neighbours' states, so its weight in the filled states can be too high.", "The f shell of La is empty in the free atom, so its count is mixed in from other states, and its weight in the filled states depends much on the projection.", "r²SCAN puts the empty f levels of La too low, so their share of the lowest empty states can be too high.", "These states are calculated without spin–orbit coupling, which would split Br 4p, Pb 6p and Tl 6p.", "The remaining notes are on the crystal's structure and ground state.", "Without spin–orbit coupling, the gap in r²SCAN+rVV10 of a halide of Tl or Pb is typically about 10% too narrow.", "With spin–orbit coupling a gap in r²SCAN+rVV10 is usually too narrow, so it needn't be nearer the real one than the gap without."], "values": {"filled_shells": {"Tl 6s": {"electrons_per_atom": 2.0, "centre_eV": -3.42, "lower_mark_eV": -4.5, "upper_mark_eV": -0.5}, "Tl 6p": {"electrons_per_atom": 0.8, "centre_eV": null, "lower_mark_eV": null, "upper_mark_eV": -1.5}, "Pb 6s": {"electrons_per_atom": 2.0, "centre_eV": -6.48, "lower_mark_eV": -7.7, "upper_mark_eV": -0.6}, "Pb 6p": {"electrons_per_atom": 1.4, "centre_eV": null, "lower_mark_eV": null, "upper_mark_eV": -2.0}, "La 5d": {"electrons_per_atom": 1.6, "centre_eV": null, "lower_mark_eV": null, "upper_mark_eV": -1.1}, "La 4f": {"electrons_per_atom": 0.2, "centre_eV": -1.32, "lower_mark_eV": -2.1, "upper_mark_eV": -0.6}, "Br 4p": {"electrons_per_atom": 5.4, "centre_eV": -1.77, "lower_mark_eV": -2.9, "upper_mark_eV": -0.9}}, "shares_within_0.3_eV_of_the_valence_band_top_percent": {"Br 4p": 67, "Tl 6s": 17, "Pb 6s": 9, "La 5d": 3, "La 4f": 1, "Pb 6p": 1, "the rest": 1}, "shares_within_0.3_eV_of_the_conduction_band_bottom_percent": {"La 4f": 94, "Br 4p": 2, "Pb 6p": 1, "Tl 6p": 1, "the rest": 1}, "shares_of_the_highest_filled_state_percent": {"Br 4p": 67, "Tl 6s": 16, "Pb 6s": 12, "La 5d": 3, "La 4f": 1, "the rest": 1}, "shares_of_the_lowest_empty_state_percent": {"La 4f": 85, "Tl 6p": 6, "Pb 6p": 6, "Br 4p": 2, "the rest": 2}}, "structure": {"cell": {"a": 7.723, "c": 13.459}, "sites": [["Tl", "2b", 0, 0, 0], ["Pb", "2c", "1/3", "2/3", 0.25], ["La", "2d", "2/3", "1/3", 0.25], ["Br", "12i", 0.0072, 0.367, 0.6255]], "relaxed_in": "r²SCAN+rVV10", "starting_structure": "a calculated one from the Alexandria database"}, "ground_state": {"method": "r²SCAN+rVV10", "program": "our DFT code", "energy_above_hull_meV_per_atom": 80, "magnetic_order": "none"}, "notes_on_the_results": {"notes": ["Part of Tl 6p lies far down, among the s bands, which pull its lower mark down to −14.0 eV, and can pull its centre too, which comes out at −4.30 eV, so neither is given as a value.", "Part of Pb 6p lies far down, among the s bands, which pull its lower mark down to −13.9 eV, and can pull its centre too, which comes out at −3.80 eV, so neither is given as a value.", "Part of La 5d lies far down, among the s bands, which pull its lower mark down to −13.4 eV, and can pull its centre too, which comes out at −3.28 eV, so neither is given as a value."]}, "run_times": {"this_property": ["Our DFT code, r²SCAN+rVV10 single point with density of states (18 atoms, 48 k-points, 405-point k-mesh for the density of states): 48 s on 16 vCPUs (Intel Xeon)."]}}